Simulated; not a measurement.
{"material": "amorphous Ta₃₉Ti₃₃Zr₂₈ oxide", "family": "optical oxide films and glasses", "design": {"base": "Ta", "second": "Ti", "second_percent": 33, "third": "Zr", "third_percent": 28, "fourth": null, "fourth_percent": 0}, "nominal_atomic_percent": {"O": 68.7, "Ta": 12.21, "Ti": 10.33, "Zr": 8.76}, "method": "One cell of this glass, which learned potentials quenched from the melt and DFT then relaxed. One cell's values scatter about the glass's. Springs kept the hot anions from pairing. So fast a quench leaves more disorder than a real glass has, and the composition may really crystallise or unmix. VASP then calculated the cells in r²SCAN+rVV10 at one k-point, without spin. A learned potential proposes how the ions follow a strain or a field, and directions in which it slides are pinned. That can leave one cell's modulus a fifth too high. The moduli are Voigt's averages, an upper bound. Neighbours are counted within 1.32 times the cation's usual distance to its three nearest anions, and their means are over the cations. The mean bond length averages each kind of bond's median. The formation energy is from the elements' crystals and molecules, with no correction. The electrons' responses are plain r²SCAN's. The spectrum is of independent electrons on a finer mesh, with the empty bands raised by HSE06's shift. Tauc's line is fitted where α is 30,000 to 200,000 per cm, and no gap is given where it ends well below the cells' lowest transitions. The index is at 633 nm, from ε∞ in a finite field, with that spectrum's dispersion.", "check_against_measurements": {"summary": "Against measurements on dense films and bulk glasses of oxides and oxynitrides, this method's mean error, and its root-mean-square error in a change, were: density 1% low and 5% (45 cases); Young's modulus 18% low and 21% (29 cases); index 1% high and 3% (34 cases); dielectric constant κ 3% low and 37% (76 cases); Tauc gap 13% low and 23% (31 cases, and 1 with no value). Over amorphous materials of all sorts, they were 1% high and 2% for 50 bond lengths, and 1% high and 13% for 53 coordination numbers. No formation energy or thermal conductivity was compared.", "properties": {"density": {"bar": "met", "least_change_taken_as_resolved": "12%"}, "Young's modulus": {"bar": "missed, with an error in a change of 21% (23% among films), against a bar of 11% and 64% for predicting no change", "least_change_taken_as_resolved": "26%"}, "refractive index": {"bar": "missed, with an error in a change of 4.1% among films, against a bar of 3.5% and 19% for predicting no change", "least_change_taken_as_resolved": "7%"}, "dielectric constant κ": {"bar": "missed, with an error in a change of 37% (45% among films), against a bar of 15% and 90% for predicting no change", "least_change_taken_as_resolved": "57%"}, "Tauc gap": {"bar": "missed, with an error in a change of 23%, against a bar of 9% and 39% for predicting no change", "least_change_taken_as_resolved": "26%"}, "mean bond length": {"bar": "missed, with an error in a change of 2.7% among films, against a bar of 2% and 22% for predicting no change", "least_change_taken_as_resolved": "4%"}, "mean coordination number": {"bar": "missed, with an error in a change of 13% (15% among films), against a bar of 10% and 69% for predicting no change", "least_change_taken_as_resolved": "17%"}}}, "atoms_in_the_cell": {"O": 68, "Ta": 12, "Ti": 10, "Zr": 9}, "density_g_per_cm3": 5.973, "youngs_modulus_gpa": 100.5, "mean_coordination": 5.806, "mean_bond_length_angstrom": 1.997, "formation_energy_ev_per_atom": -3.269, "bulk_modulus_gpa": 84.61, "shear_modulus_gpa": 38.594, "failures": [], "structure_from_the_learned_potential": {"cubic_cell_side_angstrom": 10.868, "positions_angstrom": {"O": [[3.115, 2.0, 1.051], [4.441, 2.725, 9.575], [9.705, 8.603, 4.848], [1.072, 9.303, 9.536], [8.074, 5.563, 0.535], [2.167, 1.039, 3.099], [3.155, 9.298, 7.576], [0.92, 2.647, 4.78], [7.015, 4.507, 2.621], [5.202, 6.901, 2.507], [5.502, 6.198, 7.986], [7.45, 9.656, 4.283], [8.491, 1.418, 3.429], [7.25, 1.958, 7.977], [9.671, 2.519, 9.272], [10.426, 0.222, 10.787], [0.127, 0.33, 8.068], [6.643, 0.811, 5.874], [9.53, 4.304, 3.985], [4.958, 0.041, 0.262], [9.532, 8.147, 9.321], [10.626, 2.258, 2.43], [2.215, 6.518, 4.94], [6.353, 9.045, 6.775], [6.312, 9.296, 9.204], [8.816, 5.321, 8.752], [3.22, 3.34, 3.374], [0.532, 5.675, 9.45], [10.833, 4.987, 6.815], [7.701, 0.415, 9.884], [1.306, 4.77, 3.112], [1.399, 3.15, 8.736], [8.728, 7.097, 6.728], [4.552, 4.948, 4.535], [4.938, 0.431, 8.042], [2.211, 4.34, 0.853], [4.322, 7.521, 6.127], [2.891, 6.825, 1.228], [0.713, 7.551, 3.106], [2.268, 9.792, 1.247], [10.434, 10.022, 2.178], [0.905, 2.403, 0.261], [6.813, 3.781, 9.681], [2.661, 1.043, 6.341], [2.353, 6.677, 7.62], [5.175, 9.975, 3.03], [6.173, 8.381, 0.789], [8.771, 9.833, 7.194], [10.705, 0.347, 4.627], [0.629, 8.46, 6.862], [10.419, 5.398, 1.269], [7.52, 10.572, 1.662], [5.065, 1.584, 2.877], [3.231, 4.807, 9.242], [5.419, 3.761, 7.112], [7.992, 2.537, 0.733], [2.544, 4.259, 6.383], [7.481, 4.757, 6.153], [5.444, 5.547, 10.657], [2.348, 1.03, 9.489], [5.121, 3.656, 1.345], [8.351, 7.433, 2.637], [6.81, 7.214, 4.857], [4.139, 7.941, 9.957], [1.845, 9.644, 4.71], [6.353, 2.822, 4.475], [8.895, 2.56, 5.968], [0.295, 7.65, 0.596]], "Ta": [[1.201, 6.267, 1.811], [5.122, 4.394, 8.901], [7.978, 8.575, 5.812], [2.666, 3.078, 10.258], [10.577, 9.294, 8.188], [1.483, 4.994, 7.955], [6.999, 2.794, 6.237], [1.645, 2.879, 2.143], [3.152, 0.27, 7.946], [9.929, 2.538, 4.344], [0.175, 9.276, 3.833], [4.693, 7.027, 0.647]], "Ti": [[2.619, 4.717, 4.687], [6.482, 10.109, 0.058], [0.303, 1.477, 9.519], [6.793, 4.182, 0.774], [5.087, 3.473, 3.121], [7.986, 2.276, 9.698], [1.593, 0.814, 4.822], [9.051, 5.366, 7.037], [2.404, 7.779, 6.202], [0.721, 9.471, 0.449]], "Zr": [[6.98, 10.75, 7.866], [9.737, 6.369, 10.266], [6.55, 8.32, 2.886], [6.598, 0.621, 3.816], [5.62, 5.933, 5.869], [8.739, 5.555, 2.527], [4.876, 8.188, 8.128], [3.773, 0.185, 1.905], [9.19, 0.856, 1.515]]}}, "structure_relaxed_by_dft": {"cubic_cell_side_angstrom": 10.822, "positions_angstrom": {"O": [[3.097, 2.032, 1.064], [4.441, 2.741, 9.499], [9.676, 8.571, 4.831], [1.151, 9.238, 9.481], [7.992, 5.573, 0.559], [2.174, 0.99, 3.101], [2.982, 9.193, 7.499], [0.953, 2.616, 4.773], [7.01, 4.395, 2.627], [5.213, 6.87, 2.505], [5.426, 6.258, 7.939], [7.434, 9.646, 4.281], [8.447, 1.413, 3.412], [7.076, 1.971, 7.986], [9.632, 2.422, 9.09], [10.373, 0.173, 10.64], [0.492, 0.296, 7.946], [6.574, 0.81, 5.89], [9.499, 4.223, 3.991], [4.953, 0.031, 0.234], [9.518, 8.171, 9.331], [10.592, 2.199, 2.445], [2.183, 6.44, 4.91], [6.336, 9.008, 6.751], [6.379, 9.204, 9.189], [8.753, 5.287, 8.715], [3.206, 3.283, 3.379], [0.51, 5.651, 9.42], [10.798, 4.967, 6.773], [7.669, 0.44, 9.85], [1.272, 4.704, 3.109], [1.422, 3.143, 8.708], [8.726, 7.096, 6.746], [4.515, 4.949, 4.495], [4.773, 0.127, 8.086], [2.118, 4.346, 0.848], [4.279, 7.552, 6.044], [2.896, 6.813, 1.255], [0.689, 7.467, 3.075], [2.27, 9.758, 1.237], [10.404, 9.976, 2.13], [0.854, 2.375, 0.263], [6.773, 3.79, 9.651], [2.741, 1.039, 6.293], [2.369, 6.65, 7.578], [5.138, 9.96, 3.051], [6.181, 8.356, 0.816], [8.759, 9.866, 7.196], [10.666, 0.343, 4.598], [0.546, 8.336, 6.858], [10.331, 5.333, 1.25], [7.514, 10.514, 1.663], [5.142, 1.63, 2.699], [3.213, 4.828, 9.24], [5.39, 3.842, 7.058], [8.0, 2.546, 0.702], [2.579, 4.218, 6.399], [7.46, 4.754, 6.096], [5.465, 5.605, 10.554], [2.382, 1.061, 9.55], [5.017, 3.836, 1.328], [8.341, 7.39, 2.625], [6.824, 7.194, 4.85], [4.119, 8.005, 9.94], [1.822, 9.528, 4.733], [6.238, 2.785, 4.496], [8.839, 2.525, 5.992], [0.323, 7.577, 0.577]], "Ta": [[1.203, 6.178, 1.748], [5.1, 4.465, 8.865], [7.963, 8.556, 5.809], [2.694, 3.07, 10.222], [10.542, 9.285, 8.147], [1.486, 5.0, 7.926], [6.931, 2.803, 6.238], [1.62, 2.863, 2.169], [2.939, 0.198, 7.936], [9.881, 2.45, 4.378], [0.186, 9.189, 3.777], [4.686, 7.042, 0.646]], "Ti": [[2.588, 4.643, 4.691], [6.487, 10.059, 0.049], [0.351, 1.494, 9.486], [6.749, 4.204, 0.756], [5.067, 3.495, 3.09], [7.959, 2.288, 9.642], [1.613, 0.792, 4.822], [9.017, 5.353, 6.995], [2.366, 7.75, 6.122], [0.741, 9.404, 0.408]], "Zr": [[6.897, 10.716, 7.853], [9.662, 6.353, 10.223], [6.56, 8.303, 2.892], [6.548, 0.641, 3.812], [5.567, 5.947, 5.847], [8.711, 5.494, 2.556], [4.789, 8.277, 8.077], [3.787, 0.197, 1.87], [9.177, 0.834, 1.49]]}}, "run_times": ["melt and quench on the learned potential PET-MAD-S 1.6 (with VASP's single points, to correct its pressure), 6 runs (96 to 99 atoms): 7,359 to 8,006 s each on 4 vCPUs (AMD EPYC).", "r²SCAN+rVV10 relaxation in VASP, 6 runs (96 to 99 atoms): 507 to 3,713 s each on 16 vCPUs (AMD EPYC).", "r²SCAN response to a field in VASP, 4 runs (99 atoms): 1,929 to 2,267 s each on 16 vCPUs (AMD EPYC).", "r²SCAN+rVV10 force constants in VASP, 4 runs (99 atoms): 800 to 965 s each on 16 vCPUs (AMD EPYC).", "r²SCAN+rVV10 elastic constants in VASP, 6 runs (96 to 99 atoms): 901 to 1,432 s each on 16 vCPUs (AMD EPYC).", "HSE06 levels in VASP, 4 runs (99 atoms): 171 to 311 s each on 16 vCPUs (AMD EPYC, Intel Xeon).", "r²SCAN optical spectrum in VASP, 4 runs (99 atoms): 910 to 1,138 s each on 16 vCPUs (AMD EPYC)."]}